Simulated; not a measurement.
{"formula": "Ga3Se4", "space_group": "P-43m", "property": "relaxed structure and formation energy", "method": {"name": "r²SCAN+rVV10", "program": "dft", "known_error": "On compounds with a large volume per atom in our tests, it missed measured formation enthalpies by 0.06 eV per atom and volumes by 1.7% on average. Its competing phases and elements may have used any of our builds. Put on one zero, their energies agreed within 0.13 meV per atom in nine of ten, but about one magnetic run in fifty ended in another state."}, "notes": ["A learned potential took the relaxation's first steps, and DFT finished it. No distortion of lower symmetry was looked for, except any that an order of spins or orbitals brings, so the crystal may be unstable against one.", "The hull is built from a list of measured and predicted phases of these elements, in the same method. Most of those were relaxed by a learned potential and then loosely by DFT, which in a few left the potential's cell as it was.", "The states at the Fermi level are averaged over about 0.1 eV.", "The formation energy is relative to α-Ga and trigonal Se.", "Our list of phases has no other structure of this formula, so none was compared."], "values": {"formation_energy_eV_per_atom": -0.548, "energy_above_hull_meV_per_atom": 141, "cohesive_energy_eV_per_atom": 3.39, "band_gap_eV": 0.0, "states_at_fermi_level_per_eV_per_atom": 0.36, "unenhanced_sommerfeld_coefficient_mJ_per_K2_per_mol_of_atoms": 0.85, "density_g_per_cm3": 4.93, "volume_Å3_per_atom": 25.27, "magnetic_order": "none", "dimensions_of_bonding": 3, "is_polar": false, "nearest_neighbours_Å": {"Ga–Se": 2.47}, "neighbours": {"Ga": "4 Se at 2.47 Å [GaSe₄ tetrahedron, angles 107 to 115°]", "Se": "3 Ga at 2.47 Å"}, "shortest_distances_of_other_pairs_Å": {"Ga–Ga": 3.97}, "lowest_mixture_of_other_formulas": [{"formula": "Ga2Se3", "space_group": "Cc", "share_of_atoms": 0.714, "formation_energy_eV_per_atom": -0.694, "structure_is_from": "the Materials Project"}, {"formula": "GaSe", "space_group": "R3m", "share_of_atoms": 0.286, "formation_energy_eV_per_atom": -0.676, "structure_is_from": "the Materials Project"}], "energy_above_that_mixture_meV_per_atom": 141}, "structure": {"cell": {"a": 5.613}, "sites": [["Ga", "3c", 0, 0.5, 0.5], ["Se", "4e", 0.2374, 0.2374, 0.2374]], "relaxed_in": "r²SCAN+rVV10", "before_relaxation": {"source": "a calculated one from the Alexandria database", "space_group": "P-43m", "cell": {"a": 5.72}, "sites": [["Ga", "3c", 0, 0.5, 0.5], ["Se", "4e", 0.2383, 0.2383, 0.2383]]}}, "notes_on_the_results": {"notes": ["Through its 4 Se, Ga shares corners with 8 Ga (Ga–Se–Ga 107°).", "No moments survive from a start with parallel spins."]}, "run_times": {"relaxation_and_ground_state": ["The learned potential PET-MAD, first guess at the structure, which DFT may not use (7 atoms): 12 s on 4 vCPUs (Intel Xeon).", "r²SCAN+rVV10 single point, 4 runs (7 atoms): from 9 s (256 k-points, light settings) to 14 s (500 k-points) on 4 vCPUs (AMD EPYC), summing to 48 s.", "r²SCAN+rVV10 relaxation (7 atoms, 256 k-points, 4 steps): 23 s on 4 vCPUs (AMD EPYC).", "r²SCAN+rVV10 single point with band energies (7 atoms, 256 k-points, bands at 68 k-points): 19 s on 4 vCPUs (AMD EPYC).", "Together these used 6.8 vCPU-minutes."]}}